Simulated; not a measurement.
{"formula": "PuOCl2", "space_group": "Immm", "property": "relaxed structure and formation energy", "method": {"name": "r²SCAN+rVV10", "program": "dft", "known_error": "On compounds of Pa to Cm in our tests, with or without rVV10, it missed over 50 measured formation enthalpies by 0.07 to 0.08 eV per atom and 147 volumes by 2.2% on average."}, "notes": ["A learned potential took the relaxation's first steps, and DFT finished it. No distortion of lower symmetry was looked for, except any that an order of spins or orbitals brings, so the crystal may be unstable against one.", "The values with spin–orbit coupling rest on a further run, with no atom moved and the spins started along c. All the others leave it out. With Pa to Cm we haven't tested the coupling's effect on the formation energy against measurement, and it can differ much between functionals and between programs.", "The hull is built from a list of measured and predicted phases of these elements, in the same method. Most of those were relaxed by a learned potential and then loosely by DFT, which in a few left the potential's cell as it was.", "In our tests the cohesive energies of Th to Cm missed by up to 1 eV per atom.", "The density takes Pu's mass number as 244.", "The formation energy is relative to distorted δ-Pu (not its usual form, antiferromagnetic in r²SCAN+rVV10, unlike the real metal), O₂ molecules and Cl₂ molecules.", "Our list of phases has no other structure of this formula, so none was compared.", "A partly filled 5f shell has several states in r²SCAN, and a calculation can end in one that is up to 0.1 eV per atom above the lowest, with another gap and another ranking of the magnetic orders.", "The moments on plutonium are the spins alone, without the orbital moment, which opposes the spin and is usually as large or larger. The real moments on plutonium, and their order, may be quite different, or they may vanish.", "Plutonium has no stable isotope, so this crystal is radioactive.", "r²SCAN+rVV10 can choose the wrong magnetic order, or give one to a crystal that really has none."], "caution": "Some of these results are doubtful; see the notes after them.", "values": {"formation_energy_eV_per_atom": -2.612, "energy_above_hull_meV_per_atom": 93, "cohesive_energy_eV_per_atom": 4.91, "band_gap_eV": 0.62, "gap_is_direct": false, "least_direct_gap_eV": 1.28, "density_g_per_cm3": 5.85, "volume_Å3_per_atom": 23.48, "magnetic_order": "ferromagnetic", "kind_of_order_is_decided_in_this_method": false, "net_moment_μB_per_formula_unit": 4.0, "formation_energy_with_spin_orbit_eV_per_atom": -2.642, "band_gap_with_spin_orbit_eV": 0.59, "dimensions_of_bonding": 2, "is_polar": false, "nearest_neighbours_Å": {"Pu–O": 2.05, "Pu–Cl": 2.72}, "neighbours": {"Pu": "2 O at 2.05 Å (180° apart) and 4 Cl at 2.72 Å [PuO₂Cl₄ octahedron, angles 77 to 103°]", "O": "2 Pu at 2.05 Å (180° apart)", "Cl": "2 Pu at 2.72 Å (103° apart)"}, "lowest_mixture_of_other_formulas": [{"formula": "PuCl4", "space_group": "C2/c", "share_of_atoms": 0.625, "formation_energy_eV_per_atom": -2.151, "structure_is_by_analogy": true}, {"formula": "PuO2", "space_group": "Fm-3m", "share_of_atoms": 0.375, "formation_energy_eV_per_atom": -3.627, "structure_is_from": "the Materials Project"}], "energy_above_that_mixture_meV_per_atom": 93}, "structure": {"cell": {"a": 4.107, "b": 4.252, "c": 10.754}, "sites": [["Pu", "2a", 0, 0, 0], ["O", "2b", 0, 0.5, 0.5], ["Cl", "4j", 0.5, 0, 0.3419]], "relaxed_in": "r²SCAN+rVV10", "before_relaxation": {"source": "a calculated one from the Alexandria database", "space_group": "Immm", "cell": {"a": 4.102, "b": 4.133, "c": 13.165}, "sites": [["Pu", "2a", 0, 0, 0], ["O", "2b", 0, 0.5, 0.5], ["Cl", "4j", 0.5, 0, 0.3656]]}}, "notes_on_the_results": {"notes": ["The crystal's relaxation moved far from the starting structure.", "Through its 2 O and 4 Cl, Pu shares edges with 2 Pu, and corners with 2 Pu (Pu–O–Pu 180°).", "The strongest bonds, judged by their lengths, form layers, and the shortest contact between those is Cl–Cl at 3.56 Å.", "The magnetic order is undecided, since the lowest states are too close to rank with confidence.", "The gap depends on the order: in r²SCAN+rVV10 and on the same k-points, another state, with opposed spins and no net moment, has a gap that is 0.08 eV wider.", "The band gap is indirect, from the zone-boundary point k = (0, 0, 1) to the zone-boundary point k = (0.5, 0.5, 0). Both edges of the gap belong to the majority spin. The least direct gap within one spin lies at a point near k = (0.1, 0.43, 0). r²SCAN puts the filled 5f levels of plutonium too high and the empty ones too low, so the real gap may be much wider than r²SCAN's, as it was by 1.5 to 2 eV in our tests of three dioxides. Here k is in the reciprocal axes of the conventional cell."]}, "run_times": {"relaxation_and_ground_state": ["The learned potential PET-OMat, first guess at the structure, which DFT may not use (4 atoms): 7 s on 4 vCPUs (Intel Xeon).", "r²SCAN+rVV10 single point, 15 runs (spin-polarised): from 12 s (4 atoms, 120 k-points, light settings) to 49 s (4 atoms, 512 k-points) on 4 vCPUs, summing to 6.2 min.", "r²SCAN+rVV10 single point, 4 runs (spin-polarised, light settings): from 10 s (8 atoms, 128 k-points) to 22 s (16 atoms, 80 k-points) on 16 vCPUs (AMD EPYC), summing to 63 s.", "r²SCAN+rVV10 relaxation, 2 runs (4 atoms, spin-polarised): 44 s (200 k-points, 2 steps) and 2.7 min (147 k-points, 14 steps) on 4 vCPUs (Intel Xeon).", "r²SCAN+rVV10 relaxation, 2 runs (spin-polarised): 22 s (4 atoms, 400 k-points, 2 steps) and 41 s (8 atoms, 200 k-points, 6 steps) on 16 vCPUs (AMD EPYC).", "r²SCAN+rVV10 single point with band energies (4 atoms, 400 k-points, bands at 215 k-points, spin-polarised): 18 s on 16 vCPUs (AMD EPYC).", "r²SCAN+rVV10 single point with band energies, 2 runs (4 atoms, spin-polarised): 26 s (120 k-points, bands at 15 k-points) and 43 s (400 k-points, bands at 19 k-points) on 4 vCPUs (Intel Xeon).", "r²SCAN+rVV10+SOC single point with band energies (4 atoms, 120 k-points, bands at 15 k-points): 66 s on 4 vCPUs (Intel Xeon).", "Together these used 86 vCPU-minutes."]}}